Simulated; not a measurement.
{"series": "The I2 stacking fault on (0 0 0 1) in hcp crystals", "what_changes": "the crystal", "about": "These values are gathered from the members' own records, and the series may have further members that aren't given here. A pair of members is compared in the methods that have both. The methods disagree on it if two put it in opposite orders, each by more than any stated margin, and it's otherwise too close to tell if one is within that margin. Signs are counted likewise. A percentage is null where the mean size is within the margin. Agreement between methods doesn't show that they're right.", "quantities": [{"quantity": "the fault's energy, in mJ/m²", "methods_and_checks": [{"for": ["Be", "Mg", "Sc", "Ti", "Zn", "Y", "Zr", "Ru", "Cd", "Hf", "Re", "Os"], "about": "r²SCAN relaxed a member in the DFT code, with plane waves and PAW, and any other functional is a single point on that structure, scaled to its own volume but for HSE06 and TASK. Against measured intrinsic faults in eight fcc metals, three of them from compilations, the median error was 7% (11 mJ/m²) in r²SCAN, 9% in PBEsol and 21% in RPBE. Other stackings weren't checked, nor any hcp metal but Co."}, {"for": ["Co"], "about": "Against measured intrinsic faults in eight fcc metals, three of them from compilations, the median error was 7% (11 mJ/m²) in r²SCAN, 9% in PBEsol and 21% in RPBE. Other stackings weren't checked, nor any hcp metal but Co."}], "members": [{"member": "Be", "r2SCAN": 531.0, "PBEsol": 501.0, "RPBE": 507.0, "LDA": 499.0}, {"member": "Mg", "r2SCAN": 50.7, "PBEsol": 35.9, "RPBE": 33.1, "LDA": 37.1}, {"member": "Sc", "r2SCAN": 193.0, "PBEsol": 168.0, "RPBE": 165.0, "LDA": 148.0}, {"member": "Ti", "r2SCAN": 343.0, "PBEsol": 324.0, "RPBE": 295.0, "LDA": 334.0}, {"member": "Co"}, {"member": "Zn", "r2SCAN": 124.0, "PBEsol": 135.0, "RPBE": 88.5, "LDA": 138.0}, {"member": "Y", "r2SCAN": 140.0, "PBEsol": 61.5, "RPBE": 103.0, "LDA": 27.1}, {"member": "Zr", "r2SCAN": 286.0, "PBEsol": 207.0, "RPBE": 230.0, "LDA": 180.0}, {"member": "Ru", "r2SCAN": 661.0, "PBEsol": 651.0, "RPBE": 582.0, "LDA": 672.0}, {"member": "Cd", "r2SCAN": 62.6, "PBEsol": 71.4, "RPBE": 23.9, "LDA": 75.4}, {"member": "Hf", "r2SCAN": 346.0, "PBEsol": 326.0, "RPBE": 292.0, "LDA": 336.0}, {"member": "Re", "r2SCAN": 201.0, "PBEsol": 221.0, "RPBE": 200.0, "LDA": 233.0}, {"member": "Os", "r2SCAN": 810.0, "PBEsol": 778.0, "RPBE": 720.0, "LDA": 791.0}]}]}